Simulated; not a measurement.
{"formula": "MnGeF4", "space_group": "Pmn2_1", "property": "a calculation that gave no result", "of": {"calculation": "magnetocrystalline anisotropy", "settings": {"functional": "r2SCAN", "self-consistent": false}}, "method": {"name": "magnetocrystalline anisotropy, for the crystal as relaxed in r²SCAN+U (U = 1.7 eV on Mn)", "program": "dft"}, "notes": ["The remaining notes are on the crystal's structure and ground state.", "In our tests on five chlorides and bromides, the gap in r²SCAN with a U was up to 1.5 eV too narrow. We have tested no fluoride, whose gap may be several eV too narrow.", "r²SCAN+U can choose the wrong magnetic order, or give one to a crystal that really has none."], "caution": "The crystal's structure or ground state is in some doubt; see the notes after the results.", "structure": {"cell": {"a": 6.591, "b": 3.902, "c": 6.924}, "sites": [["Mn", "2a", 0, 0.0186, 0], ["Ge", "2a", 0, 0.5593, 0.4868], ["F", "2a", 0, 0.5205, 0.1002], ["F", "2a", 0, 0.7882, 0.7256], ["F", "4b", 0.2031, 0.8641, 0.3994]], "relaxed_in": "r²SCAN+U (U = 1.7 eV on Mn)", "starting_structure": "a calculated one from the Alexandria database"}, "ground_state": {"method": "r²SCAN+U", "program": "dft", "energy_above_hull_meV_per_atom": 107, "magnetic_order": "antiferromagnetic"}, "notes_on_the_results": {"notes": ["The anisotropy is not settled, since the spins' response to spin–orbit coupling comes out unstable. An unstable response may be the method's fault, or the calculated collinear order may be no minimum.", "The remaining notes are on the crystal's structure and ground state.", "The crystal's relaxation moved far from the starting structure."]}, "run_times": {"this_calculation": ["r²SCAN single point with force-theorem magnetic anisotropy, stopped by an error, 3 runs (24 atoms, 3×3×3 k-mesh, spin-polarised): 57 to 81 s each on 16 vCPUs (AMD EPYC), summing to 3.4 min."]}}